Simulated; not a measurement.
{"formula": "Al2Si2O7", "space_group": "C2/c", "property": "point defect", "of": {"defect": "Al on Si's site"}, "method": {"name": "r²SCAN supercell at one k-point, searched from several starting structures in PBEsol, corrected for its size, and set against HSE06's band edges", "program": "VASP 6.6.1, with our DFT code for the band edges and the permittivity, and pydefect 0.10.1 for the correction", "known_error": "This sort of defect wasn't checked systematically, but donors' levels deeper than 0.1 eV were 0.4 eV from measured ones on average, and anion vacancies' 0.6 eV; formation energies were 0.5 eV off for Schottky and Frenkel pairs, nearly all in halides, and a like calculation of neutral oxygen vacancies was 0.8 eV off."}, "notes": ["Charges from +3 to −1 were calculated, in a supercell of 88 atoms whose images lie 9.5 Å apart. There, at one mean-value k-point, away from Γ, VASP relaxed 18 defect structures with PBEsol, and then, with r²SCAN, the best at each charge that the defect held. A relaxation stops, often at its first step in the second functional, once it is predicted to gain under 4 meV more in the first or 8 meV in the second, and that gain is counted. One that runs out of steps may have up to 50 meV left. The size correction (after Kumagai and Oba) uses a static permittivity of 5.7 to 7.1 by axis.", "The remaining notes are on the crystal's structure and ground state.", "The gap in r²SCAN is typically 20 to 30% too narrow, by our tests."], "caution": "Some of these results are doubtful; see the notes after them.", "structure": {"cell": {"a": 6.91, "b": 7.656, "c": 9.4, "beta": 111.5}, "sites": [["Al", "8f", 0.1753, 0.0743, 0.4782], ["Si", "8f", 0.2386, 0.2533, 0.7953], ["O", "4e", 0, 0.6817, 0.25], ["O", "8f", 0.1078, 0.0901, 0.1055], ["O", "8f", 0.2144, 0.4209, 0.106], ["O", "8f", 0.2192, 0.2685, 0.366]], "relaxed_in": "r²SCAN", "starting_structure": "a calculated one from the Materials Project"}, "values": {"host_band_gap_eV": 7.19, "stable_charges": [0, -1], "transition_levels": [{"charges": "0/-1", "above_valence_band_eV": 1.66, "below_conduction_band_eV": 5.53}], "formation_energy_with_fermi_level_at_valence_band_top_eV": {"+1": 2.36, "0": 2.22, "-1": 3.88}, "formation_energy_with_fermi_level_in_mid_gap_eV": 0.28, "growth_for_these_energies": {"favours_the_defect": "most", "chemical_potentials_from_elements_at_0_K_eV": {"Al": -6.64, "Si": -6.86}, "in_equilibrium_with": ["the phases into which the crystal would decompose, in its place", "O₂ gas at 1000 K and 1 bar", "solid SiO₂ from the Materials Project", "solid Al₂SiO₅ from the Materials Project"]}, "opposite_growth": {"chemical_potentials_from_elements_at_0_K_eV": {"Al": -1.5, "Si": 0.0}, "in_equilibrium_with": ["the phases into which the crystal would decompose, in its place", "elemental Si", "solid SiO₂ from the Materials Project", "solid Al₂SiO₅ from the Materials Project"], "adds_to_formation_energy_eV": 1.72}, "unpaired_electrons": {"0": 1, "-1": 0}, "capture_of_a_carrier": {"charge_before": 0, "captures": "electron", "zero_phonon_line_eV": 5.53, "relaxation_energy_eV": 1.2, "mean_phonon_energy_meV": 82, "huang_rhys_factor": 14.6, "classical_barrier_to_nonradiative_capture_eV": 3.9, "emission_peak_if_radiative_eV": 4.33, "emission_width_at_300_K_eV": 0.77}}, "ground_state": {"method": "r²SCAN", "program": "our DFT code", "energy_above_hull_meV_per_atom": 8, "magnetic_order": "none"}, "notes_on_the_results": {"notes": ["Aligned by the mean electrostatic potential, HSE06's valence-band top lies 0.89 eV below r²SCAN's, and its conduction-band bottom 0.22 eV above r²SCAN's, whose gap is 6.07 eV with the supercell's settings. Unless it is said below, a deep level stays put while those edges move, so its depth changes by that edge's shift.", "No positive state was found to be stable in the gap (though the crossing (+1/0) lies only 0.14 eV inside the valence band).", "At a charge of −1, it has 4 O at 1.70 to 1.75 Å, where Si had 4 O at 1.59 to 1.65 Å. At a charge of 0, with one unpaired electron and 71% of the atoms' spin on one O, it has 4 O at 1.69 to 1.81 Å, where Si had 4 O at 1.59 to 1.65 Å.", "At a charge of +1 it or the atoms near it can rearrange, but the best such structure that was found misses being stable by 0.14 eV where it comes nearest: it has 5 O at 1.69 to 1.96 Å, where Si had 4 O at 1.59 to 1.65 Å, and lies 0.7 Å off the site, and one O atom has moved 1.0 Å off its site, and two O have formed a bond of 1.54 Å.", "These energies put the crystal 8 meV per atom above its competing phases of other formulas, which is within the functional's error, so it is taken as level with them, which narrows the chemical potentials' range or fixes them.", "At a charge of 0 the defect can capture an electron from the conduction-band bottom, which frees 5.53 eV. The atoms then move, by 1.5 amu^½ Å in mass-weighted distance, and give 1.20 eV to phonons, so the emission peaks at 4.33 eV. Of that relaxation, 0.41 eV is the correction for the cell's size, mostly for the ions' polarisation beyond it. The motion and its forces are only those within the cell. By the forces that set off that motion, the phonons' mean energy is 82 meV, and so the Huang–Rhys factor is 15. That makes the band 0.74 eV wide at half its height in the cold, and 0.77 eV at 300 K. The two states' parabolas cross 3.9 eV up, which is the classical barrier to capture without light. Any error in HSE06's gap passes into these energies. Stiff modes rule the phonons' mean energy, so the Huang–Rhys factor is a lower bound. In our tests in GaN, this method's emission peaks were 0.15 to 0.9 eV too low.", "O₂ is taken as no richer than at 1000 K and 1 bar, and all else is at 0 K. With the Fermi level less than 3.31 eV below the conduction-band bottom its energy is below zero, so it would form until it had pushed the Fermi level back.", "Only the nearest neighbours are listed, so longer bonds may be left out. HSE06 often makes so wide a gap too narrow, by a few tenths of an eV or, in the widest, by over 2 eV, so levels may lie further from one edge or both than is given, and one just inside the true gap may be missed. The edges' error also passes into the formation energies of charged states, and of those with a shallow or localised carrier."]}, "run_times": {"this_property": ["Our DFT code, r²SCAN single point (22 atoms, 45 k-points): 8 s on 4 vCPUs (AMD EPYC).", "Our DFT code, HSE06 single point (22 atoms, 30 k-points): 32 s on 16 vCPUs (AMD EPYC).", "Our DFT code, r²SCAN single point with band energies (22 atoms, 108 k-points, bands at 4 k-points): 6 s on 16 vCPUs (AMD EPYC).", "Our DFT code, r²SCAN DFPT Γ-point phonons, permittivity and Born charges with their ground state (22 atoms, 45 k-points, further k-points of its own for the field's response): 4 s on one H100 GPU.", "pydefect, finite-size charge corrections, 20 runs: 2 to 3 s each on 4 vCPUs (AMD EPYC), summing to 43 s.", "Its runs, timed or not, include those on the perfect crystal, and any on an element, but not those behind its hull of competing phases."]}}